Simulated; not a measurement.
{"formula": "MgMoO4", "space_group": "P2/c", "property": "point defect", "of": {"defect": "interstitial Mg"}, "method": {"name": "HSE06 supercell at one k-point, with the atoms held where r²SCAN left them after a search in PBEsol, and corrected for its size", "program": "VASP 6.6.1, with our DFT code for the band gap and the permittivities, and pydefect 0.10.1 for the correction", "known_error": "This sort of defect wasn't checked systematically, but donors' levels deeper than 0.1 eV were 0.3 eV from measured ones on average, and anion vacancies' 0.5 eV."}, "notes": ["Charges from +2 to 0 were calculated, in a supercell of 96 atoms whose images lie 11.0 Å apart. There, at one mean-value k-point, away from Γ, VASP relaxed eight defect structures with PBEsol, and then, with r²SCAN, the best at each charge that the defect held. A relaxation stops, often at its first step in the second functional, once it is predicted to gain under 4 meV more in the first or 8 meV in the second, and that gain is counted. One that runs out of steps may have up to 50 meV left. The size correction (after Kumagai and Oba) uses a static permittivity of 11.3 to 19.8 by axis.", "Each charge's spin was chosen at a k-point that splits degenerate levels, and in PBEsol unless another came close there, so a higher one may be the true one. Only its likeliest places were calculated, so a lower one may have been missed. Only the nearest neighbours are listed, so longer bonds may be left out.", "In such a compound of Mo, HSE06's gap may be too wide as well as too narrow, and the levels' depths err with it.", "The remaining notes are on the crystal's structure and ground state.", "The gap in r²SCAN is typically 20 to 30% too narrow, by our tests."], "caution": "Some of these results are doubtful; see the notes after them.", "structure": {"cell": {"a": 4.691, "b": 5.701, "c": 4.884, "beta": 89.98}, "sites": [["Mg", "2e", 0, 0.177, 0.25], ["Mo", "2f", 0.5, 0.6895, 0.25], ["O", "4g", 0.2438, 0.1217, 0.5975], ["O", "4g", 0.2836, 0.3931, 0.0591]], "relaxed_in": "r²SCAN", "starting_structure": "a calculated one from the Materials Cloud three-dimensional crystals database, as copied in the data set Massive Atomic Diversity"}, "values": {"host_band_gap_eV": 3.95, "stable_charges": [2, 1, 0], "further_charges_may_be_stable": true, "transition_levels": [{"charges": "+2/+1", "above_valence_band_eV": 3.09, "below_conduction_band_eV": 0.85}, {"charges": "+1/0", "above_valence_band_eV": 3.4, "below_conduction_band_eV": 0.55}]}, "ground_state": {"method": "r²SCAN", "program": "our DFT code", "energy_above_hull_meV_per_atom": 6, "magnetic_order": "none"}, "notes_on_the_results": {"notes": ["VASP then ran HSE06 on three of the defect's structures and on the perfect cell, with the atoms held. Those are the states that were stable in r²SCAN or might become so, and the hybrid hasn't tested any other charge. The valence-band top is the perfect cell's highest level, moved by r²SCAN's step from its k-point to the true top, and the gap of 3.9 eV is HSE06's by our DFT code.", "As the Fermi level rises through the gap, the defect's charge goes from +2 to +1, then 0. (+2/+1) lies 3.09 eV above the valence-band top and 0.85 eV below the conduction-band bottom. (+1/0) lies 3.40 eV above the valence-band top and 0.55 eV below the conduction-band bottom. No negative state was found to be stable in the gap.", "Counting from the valence-band top, the study from r²SCAN's energies, in the same gap, has (+2/+1) at 2.78 eV; (+1/0) not settled. That study's energy at a charge of +1 isn't plain r²SCAN's, whose self-interaction tends to spread a carrier. The trapped electron's energy is taken from its orbital, as calculated in the same structure without that carrier.", "At a charge of +2, it has 6 O at 1.97 to 2.03 Å. At a charge of +1, with one unpaired electron and 78% of the atoms' spin on one Mo, it has 6 O at 1.97 to 2.04 Å. At a charge of 0, with two unpaired electrons and 76% of the atoms' spin on two Mo, it has 6 O at 2.00 Å.", "At a charge of 0, HSE06 leaves a force of 0.7 eV/Å, net of any in the perfect cell, on an atom, so that state might gain up to some tenths of an eV by relaxing. With self-interaction taken out, the study in r²SCAN traps an electron 1.16 eV from the conduction-band bottom, at a charge of +1. Methods can differ by half an eV or more on such a carrier, even on one structure.", "No run was made at a negative charge, since the search stops where PBEsol shows no level of the defect's own for more electrons, so such a state isn't ruled out.", "The remaining notes are on the crystal's structure and ground state.", "The crystal lies 6 meV per atom above another structure of this formula, a measured one (COD 2300504) in space group C2/m."]}, "run_times": {"this_property": ["Our DFT code, r²SCAN single point (12 atoms, 72 k-points): 7 s on 4 vCPUs (AMD EPYC).", "Our DFT code, HSE06 single point with band energies (12 atoms, 72 k-points, bands at 5 k-points): 58 s on 16 vCPUs (AMD EPYC).", "Our DFT code, r²SCAN single point with band energies (12 atoms, 160 k-points, bands at 4 k-points): 10 s on 4 vCPUs (AMD EPYC).", "Our DFT code, r²SCAN DFPT Γ-point phonons, permittivity and Born charges with their ground state (12 atoms, 108 k-points, further k-points of its own for the field's response): 21 s on 16 vCPUs (Intel Xeon).", "pydefect, finite-size charge corrections, 12 runs: 2 to 4 s each on 4 vCPUs, summing to 31 s.", "Its runs, timed or not, include those on the perfect crystal, and the semilocal search for the defect's structures."]}}